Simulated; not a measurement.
{"step": "SiH3Cl* → SiH2Cl* + H*", "covered_by": "CO*, 6 in the cell, or 5.7 a nm²", "face": "δ-Ni₂Si(100)", "about": "Part of a network of reactions for the thermal atomic layer deposition of Ni2Si on itself. The slab was cut from the crystal at rev-vdW-DF2's lattice (a = 5.016, b = 3.715, c = 7.040 Å), and is 6.9 Å thick, with its lowest 44% of atoms held and Ni outermost. In rev-vdW-DF2 it had the lowest surface energy, by only 1 to 3%, of 57 endings of 9 low-index faces that aren't polar, each in its smallest cell, at chemical potentials midway between those of the film's equilibria with its two neighbouring solids. In rev-vdW-DF2's tests of this slab with Cl, CO and an adatom, a finer k-mesh than the energies' moved an energy of adsorption by up to 0.007 eV (0.5%), a wider cell (where the site was the same) by 0.009 eV (0.7%), and more held layers by 0.07 eV (5.0%), where the percentages are of those energies' mean size. The film is taken to be this form of the crystal, though it may grow in another, or be amorphous.", "method": "Plane-wave PAW DFT in our DFT code. rev-vdW-DF2 made the structures and vibrations, from starts that learned potentials proposed, and r²SCAN+rVV10, optB88-vdW and RPBE are single points on those structures. optB88-vdW is close kin to rev-vdW-DF2, so their agreement shows little. RPBE has no dispersion, so it binds large fragments too weakly, to the slab and to each other. A star marks what is adsorbed. Energies are electronic, with no zero-point energy unless they say so. PET-MAD ran with D3 dispersion. The slab is Ni48Si24, with its lowest 32 atoms held, in a cell of 1.05 nm² by 22.5 Å, with a dipole correction. Its k-mesh is 2×2 shifted for structures and 3×3 for energies, which are extrapolated from a Gaussian smearing of 0.2 eV. Each energy had a search for lower electronic states. rev-vdW-DF2's also tested for a magnet, and the other methods have spin only where it found one. In a bond or a structure the slab's atoms are marked (s) and the layer's (l), and z is from the slab's highest atom under the layer alone. Atoms count as bonded within 1.22 times the sum of their covalent radii plus 0.1 Å, and hollows of different stacking aren't told apart. Wavenumbers are with the slab held still, so by the reduced mass the stretch of a bond to one of its atoms is too low, by up to about half where that atom is much the lighter. The layer is held still too, so the stretch of a heavy atom's bond to one of its light atoms can be several times too low. The layer's copies are spectators, and whatever the equation names is added to them. Every structure has that same count, which stay whole on the slab but are arranged anew, and its energy is taken against the layer alone, as its own search arranged it, which needn't be the lowest way. What is added can squeeze the spectators into the rest of a small cell, which can cost more than on a wide face at this coverage. Only a metal atom that is added, bare or in a complex, may bond to spectators, and not if one of its ligands is their like. Any other bond to one counts as another species, and so as another step. Whether such a layer would form, or last at a process's temperature, isn't tested here. Each reactant and product is at its lowest found, in a cell of its own with the whole layer. But SiH3Cl* was sought by landing the free molecule, so a lower form may lie behind a barrier. A path may pass through such a form, and the values still count from the given one.", "the_layer_alone_in_rev-vdW-DF2": {"copies_by_their_bonds": {"C to 1 Ni": 6}}, "search": "The learned potential PET-MAD began 18 scans and 40 guesses with the bonds half made, tried tops in 64 further arrangements of the spectators, and refined the lowest. DFT tried 1 of its lowest paths, and a lower one may exist. Moves between sites, of the spectators too, are taken to be faster than the step.", "known_errors": ["Against 15 barriers of small molecules on Ru, Rh, Ir and NiAl, derived from measurements (three are those of functionals that match molecular beams, one of them RPBE), the mean absolute error was 0.41 eV (46% of the mean size) in rev-vdW-DF2, 0.50 (55%) in r²SCAN+rVV10, 0.35 (39%) in optB88-vdW and 0.16 (18%) in RPBE. On average rev-vdW-DF2 put the 7 from the gas 0.56 eV (77%) too low, the 5 splittings on the surface 0.29 eV (31%) too low and the 3 recombinations 0.28 eV (22%) too high. In rev-vdW-DF2, 29 differences between them of over 0.2 eV (0.87 on average) were 58% off, and 86% had the right sign. So rev-vdW-DF2 missed our pass mark (0.2 eV and 25%, with differences under 50% off and 85% right in sign). RPBE met it. Trends between faces are barely tested. No measured case had a halogen, a precursor or a large ligand, or was on Mo or a silicide.", "That check is of clean faces. Among spectators only two values were checked, water's binding among O on Ru and CO's barrier to burning among O on Rh (with 0.44 of a layer, against the measured 0.5), and the mean absolute error was 0.18 eV (20% of the mean size) in rev-vdW-DF2, 0.33 (37%) in r²SCAN+rVV10, 0.18 (21%) in optB88-vdW and 0.27 (30%) in RPBE. These are too few for a pass.", "A lower arrangement may exist. A fragment that is no step's reactant has seldom had such a start.", "Of 161 random states and tops on covered faces, a search twice as long from another seed found one lower by over 0.1 eV for 29 (18%), by 1.12 eV at most, and only a higher one for 25. It found one for 1 of the 2 that had none.", "In 14 random cases with no spin in the narrower cells, VASP's r²SCAN+rVV10 gave the saddles' heights over their two ends within 0.008 eV of this program's on average (1.0% of their mean size), and 0.04 eV at worst."], "outcome": "The top is a saddle that was converged on DFT's forces, with a negative curvature along its mode. DFT relaxations from its two sides gave the structures before and after it. Those could stop at 0.05 eV/Å, so either may be a shelf and no true minimum.", "top_above_the_reactants_eV": {"covered": {"rev-vdW-DF2": 0.04, "r²SCAN+rVV10": 0.03, "optB88-vdW": 0.05, "RPBE": 0.06, "range": "0.03 eV, of values near zero (0.02 eV without RPBE)"}, "clean": {"rev-vdW-DF2": 0.04, "r²SCAN+rVV10": 0.04, "optB88-vdW": 0.05, "RPBE": 0.05}}, "top_above_the_free_molecule_eV": {"covered": {"rev-vdW-DF2": -1.34, "r²SCAN+rVV10": -1.61, "optB88-vdW": -1.28, "RPBE": -0.41, "range": "1.20 eV, 103% of their mean size (0.33 eV without RPBE)", "signs": "agree"}, "clean": {"rev-vdW-DF2": -1.8, "r²SCAN+rVV10": -2.08, "optB88-vdW": -1.65, "RPBE": -1.02}}, "top_above_the_products_eV": {"covered": {"rev-vdW-DF2": 0.04, "r²SCAN+rVV10": 0.11, "optB88-vdW": 0.04, "RPBE": -0.03, "range": "0.14 eV, of values near zero (0.07 eV without RPBE)"}, "clean": {"rev-vdW-DF2": 0.41, "r²SCAN+rVV10": 0.53, "optB88-vdW": 0.29, "RPBE": 0.41}}, "reaction_energy_eV": {"covered": {"rev-vdW-DF2": -0.01, "r²SCAN+rVV10": -0.07, "optB88-vdW": 0.01, "RPBE": 0.09, "range": "0.16 eV, of values near zero (0.08 eV without RPBE)", "signs": "differ, but only by RPBE's"}, "clean": {"rev-vdW-DF2": -0.38, "r²SCAN+rVV10": -0.49, "optB88-vdW": -0.24, "RPBE": -0.37}}, "rise_of_the_top_from_the_clean_face_eV": {"rev-vdW-DF2": 0.46, "r²SCAN+rVV10": 0.47, "optB88-vdW": 0.37, "RPBE": 0.61, "range": "0.24 eV, 50% of their mean size (0.10 eV without RPBE)", "signs": "agree"}, "entrance": "PET-MAD pressed the molecule through the layer onto the slab and lifted it off in several ways, and DFT relaxed only the highest point of the lowest one or two, with the height of its centre held and springs that keep its bonds from stretching far, which can raise it. A point whose layer then moved by over 0.8 Å is passed over, so the easiest way in may be lower. It lay 4.5 Å from the slab, and at -0.16 eV against the free molecule in rev-vdW-DF2. So no clear barrier over the gas was seen, but the potential may hide one further in. The layer moved by up to 0.3 Å in that relaxation, so a point further in may lie higher.", "rates": {"about": "By transition-state theory, at kT/h over the highest in free energy of the top and the two sides, with no tunnelling, diffusion or count of equivalent paths. Where two fragments meet, a constant is per site, and is to be multiplied by both coverages. The adsorbate's atoms vibrate harmonically on a rigid slab, with imaginary modes and those under 50 cm⁻¹ raised to that, which understates the entropy of what is loosely bound. They leave out the layer's own vibrations and the entropy of its arrangements.", "°C": [200, 300, 400], "forward": {"rev-vdW-DF2_zero_point_change_to_the_top_eV": -0.04, "rev-vdW-DF2_prefactor_over_the_top_at_300_°C_per_s": "8.6e+12", "log10_rate_constant_per_s": {"rev-vdW-DF2": [12.9, 13.0, 13.0], "r²SCAN+rVV10": [13.0, 13.0, 13.1], "optB88-vdW": [12.8, 12.9, 12.9], "RPBE": [12.2, 12.5, 12.6], "range": [0.8, 0.5, 0.5], "range_without_RPBE": [0.2, 0.1, 0.2]}}, "backward": {"rev-vdW-DF2_zero_point_change_to_the_top_eV": -0.03, "rev-vdW-DF2_prefactor_over_the_top_at_300_°C_per_s": "7.4e+12", "log10_rate_constant_per_s": {"rev-vdW-DF2": [12.7, 12.8, 12.8], "r²SCAN+rVV10": [12.1, 12.2, 12.4], "optB88-vdW": [12.8, 12.8, 12.9], "RPBE": [13.0, 13.1, 13.1], "range": [0.9, 0.9, 0.7], "range_without_RPBE": [0.7, 0.6, 0.5]}}, "from_the_gas": {"about": "Of an ideal gas that is trapped at every collision, and then either leaves or takes this step, on 15 sites a nm². It assumes a free way to where the path begins, which may be a ready hole in the layer, so the real chance may be orders of magnitude lower.", "collisions_per_site_and_s_at_10_Pa": [9900.0, 9000.0, 8300.0], "log10_chance_per_collision_if_the_way_in_is_free": {"rev-vdW-DF2": [0.0, 0.0, 0.0], "r²SCAN+rVV10": [0.0, 0.0, 0.0], "optB88-vdW": [0.0, 0.0, 0.0], "RPBE": [-0.2, -0.5, -0.8], "range": [0.2, 0.5, 0.8], "range_without_RPBE": [0.0, 0.0, 0.0]}}}, "in_rev-vdW-DF2": {"apart": {"SiH3Cl*": "Si to 2 Ni; H to 1 Ni (×2)", "H*": "H to 1 Ni and 1 Si", "SiH2Cl*": "Si to 2 Ni; H to 1 Ni"}, "along_the_path": {"before": {"eV_against_the_top_on_the_structures_mesh": -0.04, "parting_Si1–H4_Å": 1.77, "bonded": "Si to 2 Ni; H to 1 Ni (×2)"}, "top": {"eV_against_the_top_on_the_structures_mesh": 0.0, "parting_Si1–H4_Å": 2.18, "bonded": "Si to 2 Ni; H to 1 Ni (×2)"}, "after": {"eV_against_the_top_on_the_structures_mesh": -0.01, "parting_Si1–H4_Å": 2.43, "bonded": "Si to 2 Ni; H to 1 Ni; H to 1 Ni and 1 Si"}}, "at_the_top": {"bonds_to_the_slab_Å": {"Si1–Ni(s)": [2.25, 2.28], "H2–Ni(s)": [1.59], "H4–Ni(s)": [1.53]}, "own_bonds_Å": {"Si1–H2": 1.71, "Si1–H3": 1.49, "Si1–Cl5": 2.07}, "bader_charge_e": -0.01, "bader_charges_e": {"Si1": 2.0, "H2": -0.45, "H3": -0.62, "H4": -0.21, "Cl5": -0.73}, "work_function_eV": {"the_layer_alone": 5.7, "with_it": 5.67}, "wavenumbers_cm-1": "344i 69 79 138 216 299 437 487 524 674 786 1061 1599 1741 2186", "to_the_nearest_spectators_Å": ["H3–C(l) 2.86", "H4–C(l) 3.28", "Cl5–C(l) 3.36"], "structure_Å": "Si1 0.00 0.00 1.64; H2 -1.13 -1.29 1.55; H3 -0.77 1.02 2.40; H4 1.46 1.38 0.80; Cl5 1.34 -0.77 3.02; Ni(s) 0.85 0.63 -0.38; Ni(s) -0.90 -1.22 -0.02; C(l) -1.71 3.50 1.34; C(l) 3.70 3.59 1.73; C(l) 4.02 -1.88 1.33"}}, "notes": ["Where a top lies below the reactants or the products, the barrier is only the rise to the higher of those."], "doubts": ["Some of these results are doubtful; see the notes after them."], "notes_on_the_results": {"doubts": ["On PET-MAD 6 of 56 starts of SiH3Cl* broke up, so it may split where it reaches the slab, as most of those starts put it in a ready hole in the layer. Its state is only the lowest that stayed whole.", "On PET-MAD 8 of 40 starts of SiH3Cl* on the clean face broke up, so it may split as it lands. Its state is only the lowest that stayed whole."]}, "run_times": ["a search for a fragment's layers with the learned potential PET-MAD (112 atoms): 4,357 s on 16 vCPUs (AMD EPYC).", "anneals by molecular dynamics, and relaxations with a learned potential, and not DFT (84 atoms): 110 s on one shared H100.", "relaxations with a learned potential, and not DFT (84 atoms): 2 s on one shared H100.", "rev-vdW-DF2 relaxation of a slab in our DFT code, 5 runs (84 atoms): 111 to 246 s each on 16 vCPUs (AMD EPYC, Intel Xeon).", "rev-vdW-DF2 single point on a slab in our DFT code, with a search for lower electronic states, 3 runs (84 to 89 atoms): 34 to 743 s each on 16 vCPUs (AMD EPYC, Intel Xeon).", "a search for a fragment's poses with the learned potential PET-MAD (77 atoms): 383 s on 16 vCPUs (AMD EPYC).", "a search for a step's saddles with the learned potential PET-MAD, 2 runs (77 to 89 atoms): 517 to 3,102 s each on 16 vCPUs (AMD EPYC, Intel Xeon).", "a search for a fragment's poses among spectators with the learned potential PET-MAD (89 atoms): 798 s on 16 vCPUs (Intel Xeon).", "rev-vdW-DF2 search for a saddle and its ends in our DFT code, with the learned potential PET-MAD choosing the steps (89 atoms): 1,045 s on 16 vCPUs (Intel Xeon).", "r²SCAN+rVV10 single point on a slab in our DFT code, with a search for lower electronic states, 2 runs (84 to 89 atoms): 118 to 208 s each on 16 vCPUs (AMD EPYC).", "optB88-vdW single point on a slab in our DFT code, with a search for lower electronic states, 2 runs (84 to 89 atoms): 62 to 64 s each on 16 vCPUs (AMD EPYC, Intel Xeon).", "RPBE single point on a slab in our DFT code, with a search for lower electronic states, 2 runs (84 to 89 atoms): 42 to 104 s each on 16 vCPUs (AMD EPYC, Intel Xeon).", "rev-vdW-DF2 force constants of an adsorbate by finite differences in our DFT code (89 atoms): 629 s on 16 vCPUs (Intel Xeon)."]}